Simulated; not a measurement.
{"formula": "TiCu2Al3", "space_group": "Cmmm", "property": "relaxed structure and formation energy", "method": {"name": "r²SCAN", "program": "dft", "known_error": "On alloys and other crystals with few anions or none in our tests, it missed measured formation enthalpies by 0.05 eV per atom and volumes by 1.5% on average. Its competing phases and elements may have used any of our builds. Put on one zero, their energies agreed within 0.13 meV per atom in nine of ten, but about one magnetic run in fifty ended in another state."}, "notes": ["A learned potential took the relaxation's first steps, and DFT finished it. No distortion of lower symmetry was looked for, except any that an order of spins or orbitals brings, so the crystal may be unstable against one.", "The hull is built from a list of measured and predicted phases of these elements, in the same method. Most of those were relaxed by a learned potential and then loosely by DFT, which in a few left the potential's cell as it was.", "In our tests the cohesive energies of 22 transition metals missed by 0.4 eV per atom on average, and a compound carries its elements' errors in proportion.", "The states at the Fermi level are averaged over about 0.1 eV.", "A label such as Al1 counts that element's sites, in the structure's order.", "The formation energy is relative to ω-Ti (lower in r²SCAN than its usual form), fcc Cu and fcc Al.", "Our list of phases has no other structure of this formula, so none was compared."], "structure": {"cell": {"a": 3.857, "b": 11.593, "c": 3.772}, "sites": [["Ti", "2a", 0, 0, 0], ["Cu", "4i", 0, 0.3232, 0], ["Al", "2c", 0.5, 0, 0.5], ["Al", "4j", 0, 0.1689, 0.5]], "relaxed_in": "r²SCAN", "before_relaxation": {"source": "a calculated one from the Alexandria database", "space_group": "Cmmm", "cell": {"a": 3.895, "b": 11.726, "c": 3.783}, "sites": [["Ti", "2a", 0, 0, 0], ["Cu", "4i", 0, 0.3237, 0], ["Al", "2c", 0.5, 0, 0.5], ["Al", "4j", 0, 0.1683, 0.5]]}}, "values": {"formation_energy_eV_per_atom": -0.296, "energy_above_hull_meV_per_atom": 71, "cohesive_energy_eV_per_atom": 4.17, "band_gap_eV": 0.0, "states_at_fermi_level_per_eV_per_atom": 0.48, "unenhanced_sommerfeld_coefficient_mJ_per_K2_per_mol_of_atoms": 1.13, "density_g_per_cm3": 5.04, "volume_Å3_per_atom": 14.05, "magnetic_order": "none", "dimensions_of_bonding": 3, "is_polar": false, "nearest_neighbours_Å": {"Cu–Cu": 2.57, "Cu–Al": 2.6, "Ti–Al": 2.7}, "neighbours": {"Ti": "8 Al (4 at 2.70 and 4 at 2.72 Å) and 4 Cu at 2.81 Å [cuboctahedron]", "Cu": "2 Cu at 2.57 Å, 8 Al (2 at 2.60, 4 at 2.70 and 2 at 2.79 Å) and 2 Ti at 2.81 Å [cuboctahedron]", "Al1": "4 Ti at 2.70 Å, 4 Al at 2.75 Å and 4 Cu at 2.79 Å [cuboctahedron]", "Al2": "6 Cu (2 at 2.60 and 4 at 2.70 Å), 4 Al (2 at 2.69 and 2 at 2.75 Å) and 2 Ti at 2.72 Å [cuboctahedron]"}, "shortest_distances_of_other_pairs_Å": {"Ti–Ti": 3.77}, "lowest_mixture_of_other_formulas": [{"formula": "TiCu6Al6", "space_group": "Immm", "share_of_atoms": 0.481, "formation_energy_eV_per_atom": -0.312, "structure_is_by_analogy": true}, {"formula": "TiCuAl2", "space_group": "P4/mmm", "share_of_atoms": 0.37, "formation_energy_eV_per_atom": -0.41, "structure_is_from": "OQMD"}, {"formula": "Ti2CuAl5", "space_group": "P4/mmm", "share_of_atoms": 0.148, "formation_energy_eV_per_atom": -0.44, "structure_is_from": "our own calculations"}], "energy_above_that_mixture_meV_per_atom": 71}, "notes_on_the_results": {"notes": ["No lower state came from starting with parallel or opposed spins."]}, "run_times": {"relaxation_and_ground_state": ["The learned potential PET-MAD, first guess at the structure, which DFT may not use (6 atoms): 25 s on 4 vCPUs (Intel Xeon).", "r²SCAN single point, 10 runs: from 5 s (6 atoms, 540 k-points, light settings) to 14 s (12 atoms, 200 k-points, spin-polarised, light settings) on 4 vCPUs (AMD EPYC), summing to 96 s.", "r²SCAN single point, 2 runs (12 atoms, spin-polarised, light settings): 7 s (200 k-points) and 10 s (270 k-points) on 16 vCPUs (AMD EPYC).", "r²SCAN relaxation (6 atoms, 480 k-points, 6 steps): 14 s on 4 vCPUs (AMD EPYC).", "r²SCAN relaxation (6 atoms, 972 k-points, 4 steps): 8 s on 16 vCPUs (AMD EPYC).", "r²SCAN single point with band energies (6 atoms, 540 k-points, bands at 375 k-points): 7 s on 16 vCPUs (AMD EPYC).", "Together these used 18 vCPU-minutes."]}}